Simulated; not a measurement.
{"formula": "Ga2Te2Se", "space_group": "Cc", "property": "second-order optical susceptibility", "method": {"name": "r²SCAN perturbation theory to third order, for the electrons at low frequency with the ions held, on the structure from r²SCAN+rVV10", "program": "The DFT code, with our own scripts for the figures over directions", "known_error": "In our tests on CdTe, ZnGeP₂, GaAs and ZnO, whose gaps in r²SCAN are under 1.5 eV, the largest entries were 1.2, 1.2, 1.35 and 3.2 times those measured with infrared light (ZnO's by Zu et al., arXiv:2304.14532), and a smaller entry was far rougher."}, "notes": ["The response has local fields but no excitons, and keeps r²SCAN's own gap, which is about 1.5 eV on its k-mesh, though a mesh can miss the band edges.", "d is half of χ⁽²⁾, in Voigt's notation with x along a, y along b and z normal to both. Symmetry, and Kleinman's at low frequency, gives the entries that aren't listed, and all change sign in the inverted crystal.", "A powder's d is Kurtz and Perry's root mean square over orientations, which ignores phase matching. The largest d is a size, without its sign.", "The values leave out spin–orbit coupling.", "The remaining notes are on the crystal's structure and ground state.", "The gap in r²SCAN+rVV10 is typically 20 to 30% too narrow, by our tests.", "With spin–orbit coupling a gap in r²SCAN+rVV10 is usually too narrow, so it needn't be nearer the real one than the gap without."], "structure": {"cell": {"a": 12.297, "b": 7.06, "c": 7.907, "beta": 120.76}, "sites": [["Ga", "4a", 0, 0.057, 0], ["Ga", "4a", 0.1551, 0.3948, 0.4973], ["Te", "4a", 0.0133, 0.4159, 0.1093], ["Te", "4a", 0.3562, 0.3877, 0.1137], ["Se", "4a", 0.1992, 0.0888, 0.6331]], "relaxed_in": "r²SCAN+rVV10", "starting_structure": "a calculated one from the Open Quantum Materials Database"}, "values": {"powder_d_pm_per_V": 45.9, "largest_d_with_pump_and_harmonic_polarised_alike_pm_per_V": 109, "light_polarised_for_that_d": "at θ = 1° from z and φ = 0° from x", "d_pm_per_V": {"d33": -109, "d31": 23.9, "d32": 17.8, "d11": -16.5, "d12": -7.75, "d13": -1.51}, "refractive_indices_for_light_polarised": {"at θ = 68° from z and φ = 0° from x": 2.793, "along b": 2.866, "at θ = 22° from z and φ = 180° from x": 2.922}, "miller_ratio_pm_per_V": 0.124}, "ground_state": {"method": "r²SCAN+rVV10", "program": "dft", "energy_above_hull_meV_per_atom": 15, "magnetic_order": "none"}, "notes_on_the_results": {"notes": ["Miller's ratio is the powder's d over the cube of the mean linear susceptibility. The run bounds its own numerical error at 0.01 pm/V in an entry of d."]}, "run_times": {"this_property": ["r²SCAN DFPT Raman tensors and χ⁽²⁾ with their ground state (10 atoms, 48 k-points, 6×6×6 k-mesh for the density and further k-points of its own for the field's response): 40 min on 16 vCPUs (Intel Xeon)."]}}